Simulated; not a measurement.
{"formula": "LaPd3", "space_group": "Pm-3m", "property": "surface energy and work function", "of": {"face": "(1 1 0)", "termination": "half a plane of Pd, with LaPd at 1.49 Å beneath it as cut"}, "method": {"name": "r²SCAN on a slab", "program": "dft", "known_error": "In our r²SCAN tests, work functions were 0.2 eV too low on average and up to 0.7 (37 faces of 16 crystals), and five elements' mean surface energies within 21% of measurement; compounds' are untested."}, "notes": ["The surface stress is rough: in our test on one face of a metal, it went from 0.8 to 1.9 N/m with the mesh and the thickness.", "The cut leaves half of one plane on each side, and a face that ends in a whole plane can have very different values.", "The cut breaks 24.0 La–Pd (2.97 Å) and 24.0 Pd–Pd (2.97 Å) bonds per nm², for the two new faces together.", "The slab is bare and stoichiometric. A learned potential (PET-OMat) chose its cut and starting positions, from which r²SCAN relaxed it. A reconstruction may have been missed, and no other thickness was tried."], "caution": "The crystal's structure or ground state is in some doubt; see the notes after the results.", "structure": {"cell": {"a": 4.201}, "sites": [["La", "1a", 0, 0, 0], ["Pd", "3c", 0, 0.5, 0.5]], "relaxed_in": "r²SCAN", "starting_structure": "a measured one from the Crystallography Open Database", "slab": {"atoms": 40, "thickness_A": 14.9, "surface_cell": {"a": 5.94, "b": 8.4, "gamma": 90.0}}}, "values": {"surface_energy_J_per_m2": 1.35, "work_function_eV": 3.58, "tensile_surface_stress_averaged_over_directions_N_per_m": 1.2, "outer_atoms_move_out_from_slab_middle_A": {"Pd": -0.3}}, "ground_state": {"method": "r²SCAN", "program": "dft", "energy_above_hull_meV_per_atom": 0, "magnetic_order": "none"}, "notes_on_the_results": {"notes": ["Another cut of this face gives 1.43 J/m², as the mean of its two sides.", "The remaining notes are on the crystal's structure and ground state.", "Learned potentials relaxed some other structures of this formula and put them higher, and DFT didn't calculate them, so one may still be lower."]}, "run_times": {"this_property": ["The learned potential PET-OMat, first guess at the structure, which DFT may not use (4 atoms): 7 s on 4 vCPUs (AMD EPYC).", "The learned potential PET-OMat, screening and relaxations of candidate slabs, 3 runs (at most 112 atoms): from 26 s (1 face) to 87 s (8 faces) on 16 vCPUs (AMD EPYC), summing to 2.4 min.", "r²SCAN relaxation in a fixed cell, 5 runs (cell with vacuum): from 17 s (24 atoms, 49 k-points, 4 steps) to 49 s (40 atoms, 35 k-points, 4 steps) on 16 vCPUs (AMD EPYC), summing to 2.8 min.", "r²SCAN single point, 4 runs (cell with vacuum): from 18 s (24 atoms, 100 k-points) to 73 s (32 atoms, 100 k-points) on 16 vCPUs (AMD EPYC), summing to 3.5 min.", "r²SCAN single point, 6 runs: from 14 s (4 atoms, 2,704 k-points) to 62 s (8 atoms, 1,540 k-points) on 4 vCPUs (AMD EPYC), summing to 4.0 min.", "Together these used 2.6 vCPU-hours.", "These runs were for 5 cuts of its faces together."]}}